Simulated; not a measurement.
{"formula": "ZrO2", "space_group": "Pca2_1", "property": "point defect", "of": {"defect": "As on O's site", "site": ["O", "4a", 0.1342, 0.4323, 0.3582]}, "method": {"name": "HSE06 supercell at one k-point, with the atoms relaxed from where r²SCAN left them after a search in PBEsol, and corrected for its size, with r²SCAN's changes of energy in a larger supercell of 192 atoms", "program": "VASP 6.6.1, with our DFT code for the band gap and the permittivities, and pydefect 0.10.1 for the correction", "known_error": "This sort of defect wasn't checked systematically, but donors' levels deeper than 0.1 eV were 0.3 eV from measured ones on average, and anion vacancies' 0.5 eV; those tests had no larger supercell and no relaxation in the hybrid. This method failed a later check on impurities of many sorts, though it would have passed without the cases in Ge. It missed 11 of 52 measured levels, and we allowed at most a fifth. With each missed one put at a band edge, it was off by 17% of the gap on average, and a guess of mid-gap by 24%. That leaves out 54 more, which it hadn't settled or hadn't been run for. Of the 33 in hosts other than Ge it missed 2, and was off by 9%, against that guess's 24%."}, "notes": ["The remaining notes are on the crystal's structure and ground state.", "The gap in r²SCAN is typically 20 to 30% too narrow, by our tests."], "caution": "Some of these results are doubtful; see the notes after them.", "values": {"host_band_gap_eV": 5.51, "stable_charges": [3, 1, -1], "further_charges_may_be_stable": true, "transition_levels": [{"charges": "+3/+1", "above_valence_band_eV": 2.66, "below_conduction_band_eV": 2.84}, {"charges": "+1/-1", "above_valence_band_eV": 3.27, "below_conduction_band_eV": 2.23}]}, "structure": {"cell": {"a": 5.287, "b": 5.073, "c": 5.098}, "sites": [["Zr", "4a", 0.0306, 0.2336, 0], ["O", "4a", 0.1342, 0.4323, 0.3582], ["O", "4a", 0.2294, 0.9637, 0.7512]], "relaxed_in": "r²SCAN", "starting_structure": "a calculated one from the Materials Project"}, "ground_state": {"method": "r²SCAN", "program": "our DFT code", "energy_above_hull_meV_per_atom": 17, "magnetic_order": "none"}, "notes_on_the_results": {"notes": ["Charges from +3 to −1 were calculated, in a supercell of 96 atoms whose images lie 10.6 Å apart. There, at one mean-value k-point, away from Γ, VASP relaxed 69 defect structures with PBEsol, and then, with r²SCAN, the best at each charge that the defect held. A relaxation stops, often at its first step in the second functional, once it is predicted to gain under 4 meV more in the first or 8 meV in the second, and that gain is counted. One that runs out of steps may have up to 50 meV left. The size correction (after Kumagai and Oba) uses a static permittivity of 22 to 28 by axis. Each of two sites of O had its own search through the charges. The numbers here are for the site O1, on which the defect costs least in r²SCAN, to within 0.05 eV, at a charge of 0.", "VASP then relaxed the perfect cell and five of the defect's structures in HSE06, on the same lattice. The perfect cell's atoms moved by up to 0.02 Å, which gained 0.04 eV, and the defect's structures were given the same moves beforehand. The valence-band top is the perfect cell's highest level, moved by r²SCAN's step from its k-point to the true top. The gap of 5.51 eV is HSE06's by our DFT code on r²SCAN's structure, plus the 0.01 eV by which relaxing widened it at the cell's k-point.", "With r²SCAN, VASP also relaxed the states that are stable or nearly so in a larger supercell, of 192 atoms whose images lie 14.4 Å apart, and corrected them likewise. That changed their energies by +0.03 eV at +3, −0.02 eV at +2, 0.00 eV at +1, 0.00 eV at 0 and 0.00 eV at −1. HSE06 wasn't run in that cell, and its energies at those charges are given the same changes.", "As the Fermi level rises through the gap, the defect's charge goes from +3 to +1, then −1. (+3/+1) lies 2.66 eV above the valence-band top and 2.84 eV below the conduction-band bottom. It takes more than one electron at once (negative U), and there the charge +2 lies 0.20 eV higher. (+1/−1) lies 3.27 eV above the valence-band top and 2.23 eV below the conduction-band bottom. It takes more than one electron at once, but there the charge 0 lies 0.02 eV higher, so near that a negative U isn't shown.", "Counting from the valence-band top, the study from r²SCAN's energies, in HSE06's gap of 5.50 eV on r²SCAN's structure, has (+3/+1) at 2.60 eV; (+1/0) at 3.14 eV; (0/−1) at 3.24 eV.", "At a charge of −1, it has 4 Zr at 2.43 to 2.81 Å and 7 O at 2.67 to 2.95 Å, where O had 3 Zr at 2.04 to 2.16 Å and 5 O at 2.54 to 3.00 Å, and lies 0.7 Å off the site. At a charge of +1, it has 1 O at 1.91 Å, where O had 3 Zr at 2.04 to 2.16 Å (of which 3 Zr are now 2.50 to 2.61 Å away), and lies 0.7 Å off the site. At a charge of +3, it has 2 O at 1.85 to 1.89 Å, where O had 3 Zr at 2.04 to 2.16 Å (of which 3 Zr are now 2.48 to 3.05 Å away), and lies 1.2 Å off the site.", "The defect's own relaxation in HSE06 gained 0.05 eV at +3, 0.04 eV at +2, 0.04 eV at +1, 0.03 eV at 0 and 0.02 eV at −1.", "The following capture's numbers are only for information, and aren't settled, since one of its two states isn't counted as stable. At a charge of −1 the defect can capture a hole from the valence-band top, which frees 3.26 eV. The atoms then move, by 2.5 amu^½ Å in mass-weighted distance, and give 0.89 eV to phonons, so the emission peaks at 2.37 eV. Of that relaxation, 0.30 eV is the correction for the cell's size, mostly for the ions' polarisation beyond it. The motion and its forces are only those within the cell. By the forces that set off that motion, the phonons' mean energy is 59 meV, and so the Huang–Rhys factor is 15. That makes the band 0.54 eV wide at half its height in the cold, and 0.60 eV at 300 K. The two states' parabolas cross 1.6 eV up, which is the classical barrier to capture without light. Any error in HSE06's gap passes into these energies. This capture is at the level (0/−1), 3.26 eV above the valence-band top and 2.25 eV below the conduction-band bottom. That isn't among the levels above, since the state at a charge of 0 misses being stable by 0.02 eV where it comes nearest. In that state, with one unpaired electron and 51% of the atoms' spin on one As, it has 4 Zr at 2.43 to 2.92 Å and 5 O at 2.62 to 2.87 Å, where O had 3 Zr at 2.04 to 2.16 Å and 5 O at 2.54 to 3.00 Å, and lies 0.5 Å off the site.", "The levels on the other site are only for information, and are from r²SCAN's energies in the first supercell, counted from HSE06's valence-band top. On O2 it costs 0.03 eV less in mid-gap, and has (+3/+1) at 3.02 eV; (+1/−1) at 3.42 eV.", "No charge more positive than +3 was calculated, though it may reach one, so a level may be missing. Only the nearest neighbours are listed, so longer bonds may be left out. An element's sites are numbered in the order in which the structure lists them.", "HSE06 often makes so wide a gap too narrow, by a few tenths of an eV or, in the widest, by over 2 eV, so levels may lie further from one edge or both than is given, and one just inside the true gap may be missed.", "The functionals r²SCAN and HSE06 agree that this defect can turn positive (a donor level) or negative (an acceptor level), but not on its charges: in r²SCAN it is stable at a charge of +3, +1, 0 and −1; in HSE06 at +3, +1 and −1. A level counts here however deep it is, and needn't dope the crystal. Further charges may be stable in each. The one level that can be compared is (+3/+1): r²SCAN and HSE06 put it 47% and 48% of the way up their gaps, and differ by 1% of the gap. These results aren't independent: the hybrid starts from r²SCAN's structures and spins and tries no other charge, and r²SCAN takes HSE06's band edges. The defect wasn't calculated in DD-RSH-CAM.", "The remaining notes are on the crystal's structure and ground state.", "The crystal lies 17 meV per atom above another structure of this formula, a measured one (COD 2300296) in space group P2_1/c."]}, "run_times": {"this_property": ["Our DFT code, r²SCAN single point (12 atoms, 72 k-points): 4 s on 4 vCPUs (AMD EPYC).", "Our DFT code, HSE06 single point with band energies (12 atoms, 36 k-points, bands at 8 k-points): 55 s on 16 vCPUs (Intel Xeon).", "Our DFT code, r²SCAN single point with band energies (12 atoms, 128 k-points, bands at 4 k-points): 6 s on 4 vCPUs (AMD EPYC).", "Our DFT code, r²SCAN DFPT Γ-point phonons, permittivity and Born charges with their ground state (12 atoms, 72 k-points, further k-points of its own for the field's response): 13 s on 16 vCPUs (AMD EPYC).", "pydefect, finite-size charge corrections, 80 runs: 1 to 3 s each on 4 vCPUs (AMD EPYC), summing to 2.9 min.", "Its runs, timed or not, include those on the perfect crystal, and the semilocal search for the defect's structures."]}}